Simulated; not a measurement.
{"formula": "NaSm2IrO6", "space_group": "P2_1/c", "property": "Bader charges", "method": {"name": "r²SCAN, with Bader's analysis of the density", "program": "our DFT code", "known_error": "In our tests on ten compounds of lanthanides with 4f in the core, our DFT code's charge on the lanthanide was 0.03 to 0.08 e higher than VASP's, and no other element's differed by more."}, "notes": ["A Bader charge is not an oxidation state: in a salt it's usually smaller, and in an alloy it also counts how the atoms share the space.", "Our own script averages the atoms' charges, and gives any maximum of the density on a bond between two like atoms of a non-metal or metalloid to those atoms.", "The values leave out spin–orbit coupling.", "The remaining notes are on the crystal's structure and ground state.", "Sm is calculated as trivalent, with its 4f electrons held in the core, so their moment and levels are left out. Its PAW file is pslibrary's, regenerated with an added f projector that was set by agreement with VASP.", "Sm's empty 4f level may really lie below the conduction band, and narrow the gap.", "The ground state's values with spin–orbit coupling are our DFT code's without it, plus the changes that VASP finds in r²SCAN, since our DFT code can't add it with our PAW files that hold 4f electrons in the core.", "The magnetic orders were compared without spin–orbit coupling, which is strong on Ir, and can change which is lowest.", "r²SCAN can choose the wrong magnetic order, or give one to a crystal that really has none."], "caution": "The crystal's structure or ground state is in some doubt; see the notes after the results.", "structure": {"cell": {"a": 5.448, "b": 5.865, "c": 9.416, "beta": 123.02}, "sites": [["Na", "2a", 0, 0, 0], ["Sm", "4e", 0.2219, 0.0755, 0.7432], ["Ir", "2d", 0.5, 0, 0.5], ["O", "4e", 0.1446, 0.1739, 0.4447], ["O", "4e", 0.2752, 0.7203, 0.4319], ["O", "4e", 0.3878, 0.0523, 0.2633]], "relaxed_in": "r²SCAN", "starting_structure": "a measured one from the Crystallography Open Database"}, "values": {"mean_charges_e": {"Na": 0.86, "Sm": 2.21, "Ir": 1.99, "O": -1.21}, "mean_basin_volumes_Å3": {"Na": 6.9, "Sm": 15.2, "Ir": 11.0, "O": 13.0}}, "ground_state": {"method": "r²SCAN", "program": "our DFT code", "energy_above_hull_meV_per_atom": 5, "magnetic_order_without_4f_moments": "antiferromagnetic"}, "notes_on_the_results": {"notes": ["The remaining notes are on the crystal's structure and ground state.", "The ground state's band edges weren't searched for again with spin–orbit coupling, so its gap with that may be too wide.", "Without a U, the gap in r²SCAN of a compound with moments on an open d shell can be several times too narrow.", "By the formula's charges, its Ir has four 5d electrons, and in an octahedron spin–orbit coupling usually leaves such an ion with no moment (J = 0). So the real crystal may well have no moments on Ir, and no order of them. In our tests K₂OsBr₆ and Ba₂YIrO₆ kept their moments even with the coupling, though both are really non-magnetic (Warzanowski et al., doi:10.1103/PhysRevB.108.125120, 2023; and Hammerath et al., arXiv:1707.06027, 2017)."]}, "run_times": {"this_property": ["Our DFT code, r²SCAN single point with Bader charges (40 atoms, 80 k-points, spin-polarised): 58 s on 16 vCPUs (AMD EPYC)."]}}